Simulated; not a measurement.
{"formula": "CsLiFe2Br8", "space_group": "C2/m", "property": "magnetic ordering temperature, exchange couplings and magnons", "method": {"name": "r²SCAN+U+rVV10 (U = 2.5 eV on Fe) fit to collinear orders' energies, with a classical Monte Carlo", "program": "The DFT code and UppASD 6.0.2", "known_error": "On oxides and fluorides with a U it was mostly too low, and came within a quarter of the measured ordering temperature for 7 of 9 in our first test but only 1 of 11 in a second, where it gave 0.1 to 2 times the measured one, and it was far too high for a ferromagnetic iodide."}, "notes": ["The couplings are from the energies of collinear orders, with the relaxed crystal held. 16 runs were made, in cells of up to 24 atoms. The k-meshes have 15 to 30 points.", "The Curie–Weiss temperature is much rougher than an ordering temperature, and can have the wrong sign where couplings compete.", "A coupling's neighbours are the number of such pairs that an atom of its first site has, on average.", "With the same couplings, quantum spins S would have mean-field and Curie–Weiss temperatures (S + 1)/S times as large as these classical ones.", "With a U the couplings and magnons may still be too strong. Classical spins order too low, which can hide that in the temperature.", "The remaining notes are on the crystal's structure and ground state.", "In our tests on five chlorides and bromides, the gap in r²SCAN with a U was up to 1.5 eV too narrow.", "r²SCAN+U+rVV10 can choose the wrong magnetic order, or give one to a crystal that really has none."], "caution": "Some of these results are doubtful; see the notes after them.", "structure": {"cell": {"a": 10.819, "b": 7.568, "c": 9.953, "beta": 102.07}, "sites": [["Cs", "2a", 0, 0, 0], ["Li", "2c", 0, 0, 0.5], ["Fe", "4i", 0.4027, 0, 0.7047], ["Br", "4i", 0.2469, 0, 0.5029], ["Br", "4i", 0.3259, 0, 0.9092], ["Br", "8j", 0.037, 0.2525, 0.7052]], "relaxed_in": "r²SCAN+U+rVV10 (U = 2.5 eV on Fe)", "starting_structure": "a calculated one from the Alexandria database"}, "values": {"neel_temperature_K": null, "mean_field_temperature_K": 20, "curie_weiss_temperature_K": -28, "model_keeps_the_order": true, "magnon_bandwidth_meV": 2.5, "fastest_magnon_speed_km_per_s": 2.0, "mean_spins_with_what_they_induce_μB": {"Fe": 5.0}, "chief_couplings": [{"pair": "Fe–Fe", "distance_Å": 4.96, "neighbours": 1, "spins": "opposed", "J_meV": -1.31}, {"pair": "Fe–Fe", "distance_Å": 5.81, "neighbours": 1, "spins": "parallel", "J_meV": 0.45}, {"pair": "Fe–Fe", "distance_Å": 6.02, "neighbours": 2, "spins": "half opposed", "J_meV": -0.68}, {"pair": "Fe–Fe", "distance_Å": 6.6, "neighbours": 4, "spins": "half opposed", "J_meV": -0.33}, {"pair": "Fe–Fe", "distance_Å": 7.57, "neighbours": 2, "spins": "opposed", "J_meV": -1.66}, {"pair": "Fe–Fe", "distance_Å": 8.24, "neighbours": 2, "spins": "half opposed", "J_meV": -0.15}]}, "ground_state": {"method": "r²SCAN+U+rVV10", "program": "dft", "energy_above_hull_meV_per_atom": 37, "magnetic_order": "antiferromagnetic"}, "notes_on_the_results": {"notes": ["They are fitted to E = −Σ J e·e over pairs of unit vectors, so a positive J favours parallel spins. There are 7 couplings, out to 8.8 Å, which take in those of longer bonds. Of the couplings, 1 is too small to tell from none, and taken as none. The fit misses the energies by 0.10 meV per spin, where those energies span 6.3 meV per spin. So large a misfit could hide weak couplings that matter, so the results are rough.", "All of one atom's couplings add up to: Fe +5.09 meV. In such a sum each counts as positive where it favours this order. In the model, parallel spins lie 6.1 meV per spin above this order, with the structure held.", "In the model this order is stable against every small turn, so no spiral, canting or other order lies lower.", "In a classical Monte Carlo (UppASD) it orders at 5.9 K, against 20 K in mean field. In one direction the order has next to no stiffness, so the Monte Carlo's figure depends much on the shape of the sample that was simulated, and isn't given as a value.", "The magnons are from linear spin-wave theory without anisotropy. The long waves' speed in the slowest direction couldn't be settled."]}, "run_times": {"this_property": ["r²SCAN+U+rVV10 single point, 14 runs (24 atoms, spin-polarised): from 4 s (15 k-points) to 22 s (18 k-points) on 16 vCPUs, summing to 3.2 min.", "r²SCAN+U+rVV10 single point, 2 runs (12 atoms, 30 k-points, spin-polarised): 27 to 38 s each on 4 vCPUs (Intel Xeon).", "UppASD, classical Heisenberg Monte Carlo temperature scan with the model's ground state and spin waves (4 spins and 24 couplings per cell, supercells of some thousands of spins): 47 s on 16 vCPUs (AMD EPYC).", "Together these used 68 vCPU-minutes."]}}